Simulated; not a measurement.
{"formula": "KTiSn2Cl8", "space_group": "P2/m", "property": "orbital make-up of the electronic states", "method": {"name": "r²SCAN+U+rVV10 (U = 1.4 eV on Ti), with Löwdin's projections of the states", "program": "our DFT code", "known_error": "In our tests on eleven compounds of Cr to Ni, VASP's U, which acts on other orbitals than our DFT code's, gave the d states 1 to 9 points more of the valence edge, in one made the lowest empty state another band's, and moved the d states' centre up by up to 0.4 eV and the anion's p down by up to 0.6 in the five where those were compared, while another choice of orbitals often changes a share by 10 to 60% of itself."}, "notes": ["Our DFT code projects the states on free atoms' orbitals, made orthogonal by Löwdin's method, and our own script averages over energy, so counts and shares are approximate.", "A shell's centre is the mean energy of the middle 80% of its filled states, over all its element's atoms, and its marks are the means around their 10% and 90% points. Its count includes its share of the bonds, so a formally empty shell has one too.", "Energies are from the valence-band top, and states are counted down to −17 eV. A shell may have gaps between its marks, so its centre is a mean and needn't be a level. Weight in a distant band can pull a mark far out, and the centre too.", "The U lowers the filled states of the shell that it acts on and raises the empty ones, so these figures depend on its size.", "The shares of the highest filled and the lowest empty state are means over any states that are degenerate with them. Those within 0.3 eV can differ, since a flatter band nearby can outweigh that state.", "The rest of the states lies in shells that aren't named, such as most elements' outer s, or in no orbital, as between the atoms. Most metals' empty p shells aren't projected on, so their neighbours' counts and shares take in part of that weight.", "These states are calculated without spin–orbit coupling, which would split Sn 5p.", "The remaining notes are on the crystal's structure and ground state.", "In our tests on five chlorides and bromides, the gap in r²SCAN with a U was up to 1.5 eV too narrow.", "r²SCAN+U+rVV10 can choose the wrong magnetic order, or give one to a crystal that really has none.", "A U can give moments to a compound with one d electron that really has none, as it does the metal SrVO₃, and VO₂, whose ions really pair."], "caution": "The crystal's structure or ground state is in some doubt; see the notes after the results.", "values": {"filled_shells": {"K 3p": {"electrons_per_atom": 6.0, "centre_eV": -12.44, "lower_mark_eV": -12.5, "upper_mark_eV": -12.4}, "Ti 3d": {"electrons_per_atom": 2.4, "centre_eV": -2.4, "lower_mark_eV": null, "upper_mark_eV": 0.0}, "Sn 5s": {"electrons_per_atom": 1.9, "centre_eV": -5.08, "lower_mark_eV": -7.9, "upper_mark_eV": -0.8}, "Sn 5p": {"electrons_per_atom": 1.3, "centre_eV": null, "lower_mark_eV": null, "upper_mark_eV": -2.5}, "Cl 3p": {"electrons_per_atom": 5.5, "centre_eV": -2.97, "lower_mark_eV": -4.5, "upper_mark_eV": -1.7}}, "shares_within_0.3_eV_of_the_valence_band_top_percent": {"Ti 3d": 69, "Cl 3p": 24, "Sn 5s": 4, "Sn 5p": 1, "the rest": 2}, "shares_within_0.3_eV_of_the_conduction_band_bottom_percent": {"Ti 3d": 84, "Cl 3p": 9, "Sn 5p": 5, "the rest": 2}, "shares_of_the_highest_filled_state_percent": {"Ti 3d": 67, "Cl 3p": 26, "Sn 5s": 4, "Sn 5p": 1, "the rest": 2}, "shares_of_the_lowest_empty_state_percent": {"Ti 3d": 78, "Sn 5p": 15, "Cl 3p": 4, "the rest": 3}}, "structure": {"cell": {"a": 6.3, "b": 8.26, "c": 6.564, "beta": 92.14}, "sites": [["K", "1a", 0, 0, 0], ["Ti", "1b", 0, 0.5, 0], ["Sn", "2l", 0.5, 0.2575, 0.5], ["Cl", "2m", 0.2717, 0, 0.6238], ["Cl", "2n", 0.1976, 0.5, 0.6945], ["Cl", "4o", 0.2427, 0.2897, 0.1421]], "relaxed_in": "r²SCAN+U+rVV10 (U = 1.4 eV on Ti)", "starting_structure": "a calculated one from the Alexandria database"}, "ground_state": {"method": "r²SCAN+U+rVV10", "program": "our DFT code", "energy_above_hull_meV_per_atom": 71, "magnetic_order": "antiferromagnetic"}, "notes_on_the_results": {"notes": ["Part of Sn 5p lies far down, among the s bands, which pull its lower mark down to −15.3 eV, and can pull its centre too, which comes out at −5.49 eV, so neither is given as a value.", "Part of Ti 3d lies far down, among the s bands, which pull its lower mark down to −7.1 eV, so that isn't given as a value.", "The highest energy at which K 3p holds most of the states is −12.38 eV, and the next band begins 5.10 eV above that.", "The remaining notes are on the crystal's structure and ground state.", "The electrons with a U may settle in several states, and this is the lowest that a search found in this cell."]}, "run_times": {"this_property": ["Our DFT code, r²SCAN+U+rVV10 single point with density of states (24 atoms, 36 k-points, 324-point k-mesh for the density of states, spin-polarised): 3.6 min on 16 vCPUs (Intel Xeon)."]}}